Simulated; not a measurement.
{"material": "amorphous Al₃₁Ta₂₆Hf₂₃La₂₀ oxide", "nominal_atomic_percent": {"Al": 10.78, "Hf": 8.0, "La": 6.96, "O": 65.22, "Ta": 9.04}, "how_its_cells_were_made": "The learned potential PET-MAD-S 1.6 cooled 6 melts of about 100 atoms (starting temperature 4200 to 4500 K) at 92 to 99 K/ps, with its pressure corrected to DFT's, to 45% of their starting temperature, and then to 300 K in a few ps. VASP, in r²SCAN+rVV10 without spin, then relaxed each glass's atoms and volume at 0 K. Springs kept the hot anions from pairing. So fast a quench leaves more disorder than a real glass has, and the composition may really crystallise or unmix.", "cell": "Number 5 of 5. One cell's values scatter about the glass's.", "atoms_in_the_cell": {"Al": 10, "Hf": 8, "La": 7, "O": 64, "Ta": 9}, "structure": {"method": "A learned potential's quench, last relaxed in r²SCAN+rVV10 by our DFT code.", "cubic_cell_side_angstrom": 10.899, "positions_angstrom": {"Al": [[5.73, 0.07, 1.61], [8.58, 0.89, 2.47], [9.21, 7.69, 0.74], [4.22, 4.08, 1.29], [0.04, 9.01, 3.23], [8.44, 10.61, 7.7], [7.33, 10.7, 4.93], [10.19, 5.38, 1.83], [2.2, 6.22, 8.32], [6.75, 0.78, 10.0]], "Hf": [[2.82, 3.31, 6.42], [10.4, 2.31, 6.95], [5.31, 8.67, 4.41], [1.84, 6.86, 0.76], [8.55, 3.47, 4.41], [5.4, 5.46, 4.19], [7.73, 8.03, 9.19], [7.97, 5.39, 7.34]], "La": [[7.58, 3.89, 0.75], [3.15, 1.08, 10.11], [9.84, 0.09, 10.55], [8.43, 7.07, 3.89], [2.78, 10.55, 6.03], [0.97, 1.66, 3.09], [5.35, 7.27, 0.77]], "O": [[9.53, 8.61, 2.27], [2.93, 3.33, 2.28], [4.16, 3.83, 4.71], [1.52, 3.75, 4.73], [8.69, 0.32, 4.09], [7.45, 10.89, 1.5], [10.15, 2.41, 4.99], [1.34, 8.22, 2.32], [8.01, 1.9, 10.53], [0.74, 9.55, 7.07], [3.47, 6.17, 3.71], [6.6, 2.56, 4.87], [2.16, 7.51, 9.77], [2.63, 0.3, 1.56], [9.78, 0.76, 7.97], [3.07, 1.35, 4.4], [6.03, 5.17, 10.37], [6.1, 1.74, 8.65], [0.98, 2.23, 10.22], [8.18, 2.62, 2.66], [7.4, 0.53, 6.56], [10.32, 3.81, 8.31], [5.59, 8.22, 9.19], [1.45, 1.87, 6.82], [3.08, 10.28, 8.39], [5.62, 0.1, 4.5], [8.9, 8.94, 7.38], [4.47, 3.15, 10.74], [2.97, 7.79, 7.45], [8.55, 6.12, 1.62], [3.27, 8.38, 0.95], [1.61, 5.12, 9.82], [10.19, 0.85, 1.77], [5.04, 6.92, 5.62], [1.05, 5.39, 2.3], [10.72, 6.68, 0.61], [3.46, 5.64, 0.93], [10.58, 8.24, 4.79], [7.6, 10.33, 9.2], [4.94, 9.57, 2.38], [7.44, 7.91, 0.23], [5.0, 9.33, 6.49], [2.15, 4.99, 7.02], [6.8, 6.99, 7.42], [3.32, 9.13, 4.26], [6.11, 4.17, 7.62], [6.04, 7.15, 3.2], [4.06, 5.89, 8.62], [0.57, 7.15, 7.93], [5.22, 1.62, 2.34], [1.14, 10.34, 3.63], [8.31, 3.26, 6.7], [8.54, 6.1, 9.05], [9.53, 8.68, 10.13], [5.28, 0.26, 10.82], [4.67, 1.92, 6.36], [10.09, 4.03, 0.63], [3.53, 3.1, 8.38], [1.13, 10.18, 10.08], [9.36, 6.4, 6.26], [9.65, 4.86, 3.5], [5.59, 4.53, 2.32], [7.27, 5.14, 4.97], [7.26, 8.96, 4.85]], "Ta": [[4.9, 7.74, 7.46], [2.83, 9.56, 2.41], [0.26, 3.88, 9.97], [4.87, 1.88, 4.14], [6.46, 2.3, 6.92], [10.38, 7.98, 6.66], [4.85, 4.29, 9.13], [1.68, 9.05, 8.73], [2.37, 4.73, 3.44]]}}, "density": {"method": "The volume that VASP's r²SCAN+rVV10 gave after the learned potential's quench.", "known_error": "It was 4% from the measured density (root mean square) in 45 oxide glasses and dense films.", "g_per_cm3": 6.83}, "thermal_conductivity": {"method": "Calculated by the harmonic theory of Allen and Feldman, in r²SCAN+rVV10 without spin, by our plane-wave PAW DFT code. That relaxed the cell's atoms again at its volume, to 0.003 eV/Å, and found its force constants by perturbation theory, at 500 eV and Γ. They were interpolated to 4×4×4 wavevectors, with the long-ranged forces of the Born charges. A mode's diffusivity sums its couplings to the others by the heat flux, and we gave that sum's delta function a Gaussian's standard deviation of 1.2 meV, which is four spacings of the lower half of the modes. The modes have Bose–Einstein statistics, and the structure is frozen at every temperature. Anharmonicity, the long free paths of sound waves, any electrons' heat and a film's interfaces are left out.", "known_error": "It usually reads low, and it failed its check on films. For about 55 bulk oxide glasses at room temperature, it gave a median 0.8 of the measured value, and 0.65 to 1.1 for eight in ten. About a quarter of those were measured as diffusivities, which we multiplied by our own heat capacities. For 19 oxide and nitride films the median was 0.8 too, but that range was 0.5 to 1.6, and it predicted the changes between one laboratory's films no better than assuming none. In–Zn and In–Ga–Zn oxides read 0.45 to 0.75, and no oxide of Hf or Zr could be checked. Other temperatures are nearly unchecked, and the cold values can be much lower still, as Si₃N₄'s was at 100 K.", "at_300_k_w_per_m_k": 0.716, "along_x_y_and_z_at_300_k_w_per_m_k": [0.721, 0.657, 0.771], "by_temperature_w_per_m_k": {"100 K": 0.36, "150 K": 0.489, "200 K": 0.588, "250 K": 0.662, "300 K": 0.716, "400 K": 0.787, "500 K": 0.827, "600 K": 0.852}}, "dielectric_response": {"method": "Perturbation theory in r²SCAN+rVV10 by our DFT code, on a shifted 2×2×2 mesh, with the ions' part from the harmonic modes at Γ. One soft mode can dominate that part in a cell.", "known_error": "These weren't themselves checked against measurements. In 356 oxide cells both constants were a median 2% above those of a method in VASP, whose static constant erred by about 25% against measured oxides. That one was 1.6 to 1.8 times too high for five of nine films with much La or Zr, and only 0.4 to 0.6 of the four highest measured constants, those of Nb₂O₅, SrTa₂O₆, LaLuO₃ and a bismuth borate.", "electronic_dielectric_constant": 3.83, "static_dielectric_constant": 17.0, "mean_born_charges_e": {"Al": 2.97, "Hf": 4.72, "La": 4.31, "O": -2.25, "Ta": 5.15}}, "notes_on_the_results": {"remarks": ["One melt gave no relaxation. The relaxation stalled."]}, "run_times": ["r²SCAN+rVV10 relaxation, perturbation theory with a field and Allen–Feldman sums in our DFT code (98 atoms): 604 s on 16 vCPUs (AMD EPYC)."]}